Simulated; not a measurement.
{"formula": "Sc5Te", "space_group": "Cm", "property": "a calculation that gave no result", "of": {"calculation": "the spins' linear response", "settings": {"transition": "Curie", "functional": "r2SCAN"}}, "method": {"name": "the spins' linear response, for the crystal as relaxed in r²SCAN", "program": "dft"}, "caution": "The crystal's structure or ground state is in some doubt; see the notes after the results.", "structure": {"cell": {"a": 11.429, "b": 3.588, "c": 7.335, "beta": 105.96}, "sites": [["Sc", "2a", 0, 0, 0], ["Sc", "2a", 0.0174, 0, 0.5806], ["Sc", "2a", 0.3132, 0, 0.6755], ["Sc", "2a", 0.3511, 0, 0.2421], ["Sc", "2a", 0.6368, 0, 0.3294], ["Te", "2a", 0.6964, 0, 0.9239]], "relaxed_in": "r²SCAN", "starting_structure": "a calculated one from the Alexandria database"}, "ground_state": {"method": "r²SCAN", "program": "dft", "energy_above_hull_meV_per_atom": 123, "magnetic_order": "ferrimagnetic", "kind_of_order_is_decided_in_this_method": false}, "notes_on_the_results": {"notes": ["The calculation in r²SCAN gave no ordering temperature. The response couldn't be completed, as happens where a moment dies on the finer mesh or the state is unstable, so there are no values.", "The remaining notes are on the crystal's structure and ground state.", "DFT often gives a metal weak moments that the real one lacks, so this one's may not be real."]}, "run_times": {"this_calculation": ["r²SCAN single point (6 atoms, 120 k-points, spin-polarised, light settings): 34 s on 4 vCPUs (AMD EPYC).", "r²SCAN single point with exchange couplings, stopped by an error (6 atoms, 750 k-points, spin-polarised): 1.8 min on 16 vCPUs (AMD EPYC).", "Together these used 31 vCPU-minutes."]}}